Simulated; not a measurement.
{"formula": "BaLaON", "space_group": "Pmc2_1", "property": "spontaneous polarisation and its reversal", "method": {"name": "r²SCAN, by the Berry phase along a path from a relaxed non-polar structure, at 0 K", "program": "The DFT code, with our own scripts for that structure, the path, the branch and the barrier", "known_error": "In our tests on 22 ferroelectric phases, the polarisation at 0 K was typically 28% from the one measured at finite temperature and usually too high, by half or more in all five with barriers under 5 meV per atom. At worst it was 6.6 times the measured one in SrBi₂Ta₂O₉ and 3.5 times in Sn₂P₂S₆, or 1.9 and 2.3 times other published values, which we took up only after seeing those misses. No measurement tests the barrier or the field."}, "notes": ["The polarisation is the change from the reference, a non-polar structure halfway to the reversed crystal, on the one branch that the Berry phase follows over 6 points of a path from there to the crystal, which are interpolated and not relaxed. It is the charge that this route carries, and one that moves other atoms, or turns whole molecules, can give another size or the opposite sign.", "The reference was relaxed with its symmetry held, and is given with its own axes, origin and order of sites.", "The shifts of the crystal's sites run from the reference to the crystal, and are measured from the mean of the O atoms.", "The reference is the top of the path. Another route could be easier.", "The ideal field comes from the path's steepest slope of the energy against the polarisation, with the whole crystal turning over at once. Real crystals switch at far lower fields, by moving the walls between domains, if they don't break down first.", "The search went on to far references, which take a large shear, or a shift of over 1.2 Å for some atom or 0.56 Å as a root mean square.", "References were sought only in the crystal's primitive cell. An antipolar order that needs a larger cell wasn't tried, and could lie far lower, even below the crystal.", "The remaining notes are on the crystal's structure and ground state.", "The gap in r²SCAN is typically 20 to 30% too narrow, by our tests."], "values": {"spontaneous_polarisation_μC_per_cm2": 53.6, "switching_barrier_upper_bound_meV_per_atom": 23.0, "polar_well_depth_upper_bound_meV_per_atom": 23.0, "ideal_switching_field_upper_bound_MV_per_cm": 7.7, "its_components_along_the_axes_μC_per_cm2": {"c": -53.6}, "quanta_between_branches_μC_per_cm2": {"c": 52.9}, "shifts_along_the_polarisation_Å": {"Ba": 0.76, "La": 0.82, "O": 0.0, "N": 0.26}, "reference_band_gap_eV": 0.99, "reference_energy_above_the_crystal_meV_per_atom": 23.0, "reference_structure": {"space_group": "Pmma", "cell": {"a": 5.429, "b": 4.139, "c": 8.191}, "sites": [["Ba", "2e", 0.25, 0, 0.152], ["La", "2f", 0.25, 0.5, 0.65], ["O", "2f", 0.25, 0.5, 0.3553], ["N", "2e", 0.25, 0, 0.7926]]}}, "structure": {"cell": {"a": 4.06, "b": 7.46, "c": 6.397}, "sites": [["Ba", "2a", 0, 0.161, 0], ["La", "2b", 0.5, 0.3432, 0.4904], ["O", "2b", 0.5, 0.3554, 0.1186], ["N", "2a", 0, 0.1962, 0.5776]], "relaxed_in": "r²SCAN", "starting_structure": "a calculated one from the Open Quantum Materials Database"}, "ground_state": {"method": "r²SCAN", "program": "dft", "energy_above_hull_meV_per_atom": 101, "magnetic_order": "none"}, "notes_on_the_results": {"notes": ["The path has a gap at every point that was calculated.", "A far one, in space group P4/mmm, lies 229 meV per atom above the crystal. It gives no polarisation, since it has no gap, or one under 0.15 eV, in r²SCAN (whose gaps are usually too narrow)."]}, "run_times": {"this_property": ["r²SCAN relaxation, 4 runs (8 atoms): from 9 s (48 k-points, 2 steps) to 18 s (54 k-points, 10 steps) on 4 vCPUs (Intel Xeon), summing to 55 s.", "r²SCAN relaxation (8 atoms, 250 k-points, 6 steps): 8 s on 16 vCPUs (AMD EPYC).", "r²SCAN single point, 2 runs (8 atoms): 12 s (210 k-points) and 14 s (588 k-points) on 4 vCPUs (Intel Xeon).", "r²SCAN single point with band energies, 2 runs (8 atoms, 48 k-points): 9 s (bands at 15 k-points) and 13 s (bands at 86 k-points) on 4 vCPUs (Intel Xeon).", "r²SCAN single point with Berry-phase polarisation, 6 runs (8 atoms, 594 k-points): 33 to 46 s each on 4 vCPUs (Intel Xeon), summing to 4.2 min.", "Together these used 26 vCPU-minutes."]}}